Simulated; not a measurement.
{"formula": "Y5ZrCu4", "space_group": "P4/mmm", "property": "orbital make-up of the electronic states", "method": {"name": "r²SCAN, with Löwdin's projections of the states", "program": "our DFT code", "known_error": "In our tests on 61 crystals, our DFT code and VASP agreed within 0.05 eV on a centre and 1 point on a share nine times in ten, but another choice of orbitals often changes a share by 10 to 60% of itself, and typically moves a centre by 0.1 eV, or by 0.3 for an early metal's d and 0.7 for a metal's p."}, "notes": ["Our DFT code projects the states on free atoms' orbitals, made orthogonal by Löwdin's method, and our own script averages over energy, so counts and shares are approximate.", "A shell's centre is the mean energy of the middle 80% of its filled states, over all its element's atoms, and its marks are the means around their 10% and 90% points. Its count includes its share of the bonds, so a formally empty shell has one too.", "Energies are from the Fermi level, and states are counted down to −12 eV, or −17 for Y 4d and Zr 4d. A shell may have gaps between its marks, so its centre is a mean and needn't be a level. Weight in a distant band can pull a mark far out, and the centre too.", "Densities of states are of both spins, and are converged to about 5%, except beside narrow peaks and in dips. Those at the Fermi level are averaged over about 0.1 eV, so beside a steep edge they take in its tail.", "The rest of the states lies in shells that aren't named, such as most elements' outer s, or in no orbital, as between the atoms. Most metals' empty p shells aren't projected on, so their neighbours' counts and shares take in part of that weight.", "The d shell of Y is wide enough to take in part of the neighbours' states, so its weight in the filled states and at the Fermi level can be too high."], "caution": "The crystal's structure or ground state is in some doubt; see the notes after the results.", "structure": {"cell": {"a": 3.444, "c": 18.641}, "sites": [["Y", "1a", 0, 0, 0], ["Y", "2g", 0, 0, 0.1865], ["Y", "2g", 0, 0, 0.3737], ["Zr", "1d", 0.5, 0.5, 0.5], ["Cu", "2h", 0.5, 0.5, 0.0922], ["Cu", "2h", 0.5, 0.5, 0.2801]], "relaxed_in": "r²SCAN", "starting_structure": "a calculated one from the Alexandria database"}, "values": {"filled_shells": {"Y 4d": {"electrons_per_atom": 2.2, "centre_eV": -1.79, "lower_mark_eV": -3.9, "upper_mark_eV": -0.3}, "Zr 4d": {"electrons_per_atom": 3.0, "centre_eV": -0.87, "lower_mark_eV": -1.9, "upper_mark_eV": -0.2}, "Cu 3d": {"electrons_per_atom": 9.7, "centre_eV": -3.18, "lower_mark_eV": -3.6, "upper_mark_eV": -2.7}}, "states_at_the_fermi_level_per_eV_per_atom": 0.64, "mean_states_per_eV_per_atom_in_ranges_from_the_fermi_level": {"−1.5 to 0 eV": 0.77, "−0.3 to 0 eV": 0.7, "0 to 0.3 eV": 0.67, "0 to 1.5 eV": 0.82}, "shares_at_the_fermi_level_percent": {"Y 4d": 54, "Zr 4d": 19, "Cu 3d": 5, "the rest": 22}, "states_at_the_fermi_level_per_eV_per_atom_of_its_element": {"Y 4d": 0.69, "Zr 4d": 1.19, "Cu 3d": 0.08}}, "ground_state": {"method": "r²SCAN", "program": "our DFT code", "energy_above_hull_meV_per_atom": 51, "magnetic_order": "antiferromagnetic"}, "notes_on_the_results": {"notes": ["Within 1.5 eV of the Fermi level the density of states, per eV and atom and averaged over about 0.1 eV, is highest (1.57) at +0.70 eV. It stays above half of that from +0.38 to +0.93 eV. Within 1.5 eV of the Fermi level it is lowest (0.43) at +1.30 eV.", "The remaining notes are on the crystal's structure and ground state.", "Only some starts reach its moments, and DFT often gives such a metal moments that the real one lacks, so this one's may not be real."]}, "run_times": {"this_property": ["Our DFT code, r²SCAN single point with density of states, 2 runs (20 atoms, 8×8×8 k-mesh, 14×14×14 k-mesh for the density of states, spin-polarised): 3.2 to 3.4 min each on 16 vCPUs (AMD EPYC)."]}}